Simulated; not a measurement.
{"formula": "CsCaF3", "space_group": "Pm-3m", "property": "point defect", "of": {"defect": "Y on Ca's site"}, "method": {"name": "r²SCAN supercell at one k-point, searched from several starting structures in PBEsol, corrected for its size, and set against HSE06's band edges", "program": "VASP 6.6.1, with our DFT code for the band edges and the permittivity, and pydefect 0.10.1 for the correction"}, "notes": ["Charges from +1 to −1 were calculated, in a supercell of 50 atoms whose images lie 10.1 Å apart. There, at one mean-value k-point, away from Γ, VASP relaxed ten defect structures with PBEsol, and then, with r²SCAN, the best at each charge that the defect held. A relaxation stops, often at its first step in the second functional, once it is predicted to gain under 4 meV more in the first or 8 meV in the second, and that gain is counted. One that runs out of steps may have up to 50 meV left. The size correction (after Kumagai and Oba) uses a static permittivity of 8.1.", "Only the nearest neighbours are listed, so longer bonds may be left out. Where Y has a partly filled d shell, its levels are less sure, since r²SCAN misplaces such a shell. HSE06 often makes so wide a gap too narrow, by a few tenths of an eV or, in the widest, by over 2 eV, so levels may lie further from one edge or both than is given, and one just inside the true gap may be missed. The edges' error also passes into the formation energies of charged states, and of those with a shallow or localised carrier.", "The remaining notes are on the crystal's structure and ground state.", "The gap of a halide in r²SCAN is typically 25 to 35% too narrow, by our tests."], "caution": "Some of these results are doubtful; see the notes after them.", "structure": {"cell": {"a": 4.517}, "sites": [["Cs", "1a", 0, 0, 0], ["Ca", "1b", 0.5, 0.5, 0.5], ["F", "3c", 0, 0.5, 0.5]], "relaxed_in": "r²SCAN", "starting_structure": "a calculated one from the Materials Project"}, "values": {"host_band_gap_eV": 9.24, "stable_charges": [1, 0], "further_charges_may_be_stable": true, "transition_levels": [{"charges": "+1/0", "above_valence_band_eV": null, "below_conduction_band_eV": null}], "formation_energy_with_fermi_level_at_valence_band_top_eV": {"+1": -7.23, "0": null, "-1": 10.48}, "formation_energy_with_fermi_level_in_mid_gap_eV": -2.61, "growth_for_these_energies": {"favours_the_defect": "most", "chemical_potentials_from_elements_at_0_K_eV": {"Y": -0.17, "Ca": -0.8}, "in_equilibrium_with": ["elemental Cs", "solid CaF₂ from the Materials Project", "solid CsY₃F₁₀ (structure by analogy)"]}, "unpaired_electrons": {"+1": 0, "0": 1}}, "ground_state": {"method": "r²SCAN", "program": "our DFT code", "energy_above_hull_meV_per_atom": 0, "magnetic_order": "none"}, "notes_on_the_results": {"notes": ["Aligned by the mean electrostatic potential, HSE06's valence-band top lies 1.04 eV below r²SCAN's, and its conduction-band bottom 0.16 eV above r²SCAN's, whose gap is 8.04 eV with the supercell's settings. Unless it is said below, a deep level stays put while those edges move, so its depth changes by that edge's shift.", "It isn't known whether the defect can turn negative.", "At a charge of +1, it has 6 F at 2.19 Å, where Ca had 6 F at 2.26 Å. At a charge of 0 the defect has the localised electron. 86% of its orbital is on one Y. The Y's 6 bonds to F, of 2.19 Å, lengthen by 0.10 Å.", "The following capture's numbers are only for information, and aren't settled, since the energy of one of its two charges isn't. At a charge of 0 the defect can capture a hole from the valence-band top, which frees 7.57 eV. The atoms then move, by 3.3 amu^½ Å in mass-weighted distance, and give 1.54 eV to phonons, so the emission peaks at 6.03 eV. Of that relaxation, 0.62 eV is the correction for the cell's size, mostly for the ions' polarisation beyond it. The motion and its forces are only those within the cell. By the forces that set off that motion, the phonons' mean energy is 45 meV, and so the Huang–Rhys factor is 35. That makes the band 0.62 eV wide at half its height in the cold, and 0.74 eV at 300 K. The two states' parabolas cross 5.9 eV up, which is the classical barrier to capture without light. Any error in HSE06's gap passes into these energies.", "At a charge of 0 the electron settles deeply on Y, whose empty d levels r²SCAN may put far too low, so that charge's energy and levels aren't settled.", "These numbers aren't settled, and are only for information. With the Fermi level at the valence-band top, the formation energy came out at 0.34 eV at a charge of 0. A localised carrier's energy is from an orbital of the distorted cell without it, and moves with its band edge from r²SCAN to HSE06. Counted from the valence-band top, the runs put the level (+1/0) at 7.57 eV.", "F₂ is taken as no richer than at 1000 K and 1 bar, and all else is at 0 K. With the Fermi level less than 7.23 eV above the valence-band top its energy is below zero, so it would form until it had pushed the Fermi level back."], "on_the_method": {"known_error": "Twenty donors' levels were 0.15 eV from measured ones on average, but the seven deeper than 0.1 eV were 0.4 off and the worst 1.4; formation energies were 0.5 eV off for Schottky and Frenkel pairs, nearly all in halides, and a like calculation of neutral oxygen vacancies was 0.8 eV off."}}, "run_times": {"this_property": ["Our DFT code, r²SCAN single point (5 atoms, 5×5×5 k-mesh): 4 s on 4 vCPUs (Intel Xeon).", "Our DFT code, HSE06 single point with band energies (5 atoms, 54 k-points, bands at 1 k-point): 6 s on 16 vCPUs (AMD EPYC).", "Our DFT code, r²SCAN single point with band energies (5 atoms, 256 k-points, bands at 4 k-points): 5 s on 4 vCPUs (Intel Xeon).", "Our DFT code, r²SCAN DFPT Γ-point phonons, permittivity and Born charges with their ground state (5 atoms, 5×5×5 k-mesh, further k-points of its own for the field's response): 15 s on 4 vCPUs (AMD EPYC).", "pydefect, finite-size charge corrections, 16 runs: 1 to 3 s each on 4 vCPUs, summing to 23 s.", "Its runs, timed or not, include those on the perfect crystal, and any on an element, but not those behind its hull of competing phases."]}}